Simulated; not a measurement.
{"formula": "GaAlTeS", "space_group": "P3m1", "property": "infrared spectrum", "method": {"name": "r²SCAN+rVV10, from the harmonic vibrations at Γ and the Born charges, with the response to a field in r²SCAN", "program": "dft", "known_error": "In our tests of r²SCAN on 200 measured infrared and Raman lines of 41 crystals, half of the frequencies were within 1.6% and nine in ten within 7%, soft ones worst, but no intensity was compared with a measurement."}, "notes": ["By symmetry, the optical modes are 3A1 + 3E, seen in both Raman and infrared spectra.", "Only a few kinds of bond are examined in naming a mode's motion, so it may also stretch others.", "The lines are at their harmonic, transverse frequencies. Stability away from Γ wasn't calculated. Intensities are areas, averaged over directions and for a mole of the formula as it's written. A relative one has the largest as 100. Brackets give the direction of the field that is absorbed. Only the main shares of the kinetic energy are given.", "The values leave out spin–orbit coupling.", "The remaining notes are on the crystal's structure and ground state.", "The gap in r²SCAN+rVV10 is typically 20 to 30% too narrow, by our tests.", "With spin–orbit coupling a gap in r²SCAN+rVV10 is usually too narrow, so it needn't be nearer the real one than the gap without."], "structure": {"cell": {"a": 3.842, "c": 8.163}, "sites": [["Ga", "1a", 0, 0, 0], ["Al", "1a", 0, 0, 0.3016], ["Te", "1b", "1/3", "2/3", 0.8325], ["S", "1c", "2/3", "1/3", 0.4104]], "relaxed_in": "r²SCAN+rVV10", "starting_structure": "a calculated one from the Alexandria database"}, "values": {"infrared_active_lines": 6, "strongest_line_cm-1": 321, "its_intensity_km_per_mol": 815, "total_intensity_km_per_mol": 1072, "highest_polar_longitudinal_frequency_cm-1": 413, "lines": [{"frequency_cm-1": 73, "symmetry": "E (⊥ c)", "relative_intensity": 0, "raman_active": true, "kinetic_energy": "S 42%, Al 35%, Te 16%"}, {"frequency_cm-1": 152, "symmetry": "A1 (∥ c)", "relative_intensity": 0, "raman_active": true, "kinetic_energy": "S 51%, Te 34%"}, {"frequency_cm-1": 193, "symmetry": "E (⊥ c)", "relative_intensity": 17, "raman_active": true, "kinetic_energy": "Ga 65%, Te 35%"}, {"frequency_cm-1": 248, "symmetry": "A1 (∥ c)", "relative_intensity": 5, "raman_active": true, "kinetic_energy": "Ga 59%, S 23%, Te 16%"}, {"frequency_cm-1": 321, "symmetry": "E (⊥ c)", "relative_intensity": 100, "raman_active": true, "kinetic_energy": "Al 55%, S 45%", "motion": "stretches Al–S"}, {"frequency_cm-1": 403, "symmetry": "A1 (∥ c)", "relative_intensity": 10, "raman_active": true, "kinetic_energy": "Al 72%"}]}, "ground_state": {"method": "r²SCAN+rVV10", "program": "dft", "energy_above_hull_meV_per_atom": 107, "magnetic_order": "none"}, "notes_on_the_results": {"notes": ["The Born charges, as means over directions and each element's atoms, are 1.37 for Ga, 2.10 for Al, −1.44 for Te and −2.04 for S. A line's dipole needn't follow from the mean Born charges, since their principal values run from 0.39 to 1.86 for Ga, from 1.42 to 2.44 for Al, from −1.83 to −0.65 for Te and from −2.48 to −1.16 for S."]}, "run_times": {"this_property": ["r²SCAN+rVV10 finite-difference Γ-point phonons with their ground state (4 atoms, 243 k-points): 30 s on 16 vCPUs (Intel Xeon).", "r²SCAN DFPT permittivity and Born charges with their ground state (4 atoms, 243 k-points, further k-points of its own for the field's response): 36 s on 4 vCPUs (AMD EPYC).", "Together these used 10 vCPU-minutes."]}}